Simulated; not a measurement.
{"formula": "Fe2NbS3", "space_group": "P2_1/m", "property": "magnetic moments under pressure", "method": {"name": "r²SCAN+rVV10, from cells of slightly less and more volume with the shape and atoms relaxed, at 0 K", "program": "dft", "known_error": "In our tests of r²SCAN on three strongly magnetic metals, the net moment's fall with pressure was within 12% of the measured one in two of them, but three times too small in YFe₂, and in 29 crystals whose d ln m/d ln V was 1 or more, another meta-GGA found no magnetic order in half, and typically differed by a factor of two in the rest."}, "notes": ["Its molecules, chains or layers are only weakly bound to one another, so the modulus, and any slope per GPa, is rough.", "The remaining notes are on the crystal's structure and ground state.", "Without a U, r²SCAN+rVV10 can turn an insulating sulfide or selenide with moments into a metal, as r²SCAN did GaV₄S₈ in our tests, though most such metals had no gap in HSE06 either.", "r²SCAN+rVV10 can give a metal moments that are too large, or that the real one lacks, and can choose the wrong order.", "r²SCAN puts the magnetic metals Cr, Fe and Co too low in energy beside many of their compounds, so this crystal's energy above the hull may be too high."], "caution": "The crystal's structure or ground state is in some doubt; see the notes after the results.", "structure": {"cell": {"a": 6.893, "b": 3.415, "c": 9.469, "beta": 99.58}, "sites": [["Fe", "2e", 0.0556, 0.25, 0.4281], ["Fe", "2e", 0.5965, 0.25, 0.085], ["Nb", "2e", 0.2574, 0.25, 0.7092], ["S", "2e", 0.5902, 0.25, 0.8369], ["S", "2e", 0.7177, 0.25, 0.4899], ["S", "2e", 0.9278, 0.25, 0.1793]], "relaxed_in": "r²SCAN+rVV10", "starting_structure": "a guess, made by putting other elements into a known structure and scaling its cell"}, "values": {"log_moment_slope_with_log_volume": 0.47, "hydrostatic_bulk_modulus_GPa": 27.5}, "ground_state": {"method": "r²SCAN+rVV10", "program": "dft", "energy_above_hull_meV_per_atom": 154, "magnetic_order": "ferrimagnetic", "kind_of_order_is_decided_in_this_method": false}, "notes_on_the_results": {"notes": ["With 2% less and more volume (steps of 0.02 in ln V), and the shape and atoms relaxed, in the same magnetic order, the pressure changes by +0.60 and −0.50 GPa, which is a bulk modulus of 27.5 GPa. Each 1% of volume changes a by 0.54%, b by 0.19% and c by 0.37%, and the angles too.", "The integral of the spin density's size, which is 1.15 μB per atom, changes by −0.94% when squeezed and by +0.94% when stretched, so d ln m/d ln V is 0.47. The net moment changes by −0.008 and +0.017 μB per formula unit.", "The remaining notes are on the crystal's structure and ground state.", "The magnetic order is undecided, since the lowest states are too close to rank with confidence."]}, "run_times": {"this_property": ["r²SCAN+rVV10 relaxation in a fixed cell, 9 runs (12 atoms, 400 k-points, spin-polarised): from 24 s (3 steps) to 1.9 min (6 steps) on 16 vCPUs, summing to 11 min."]}}